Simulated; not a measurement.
{"formula": "RbKCl2", "space_group": "R-3m", "property": "orbital make-up of the electronic states", "method": {"name": "r²SCAN+rVV10, with Löwdin's projections of the states", "program": "our DFT code", "known_error": "In our tests on 61 crystals, our DFT code and VASP agreed within 0.05 eV on a centre and 1 point on a share nine times in ten, but another choice of orbitals often changes a share by 10 to 60% of itself, and typically moves a centre by 0.1 eV, or by 0.3 for an early metal's d and 0.7 for a metal's p."}, "notes": ["Our DFT code projects the states on free atoms' orbitals, made orthogonal by Löwdin's method, and our own script averages over energy, so counts and shares are approximate.", "A shell's centre is the mean energy of the middle 80% of its filled states, over all its element's atoms, and its marks are the means around their 10% and 90% points. Its count includes its share of the bonds, so a formally empty shell has one too.", "Energies are from the valence-band top, and states are counted down to −17 eV. A shell may have gaps between its marks, so its centre is a mean and needn't be a level. Weight in a distant band can pull a mark far out, and the centre too.", "The shares of the highest filled and the lowest empty state are means over any states that are degenerate with them. Those within 0.3 eV can differ, since a flatter band nearby can outweigh that state.", "These states are calculated without spin–orbit coupling, which would split Rb 4p.", "The remaining notes are on the crystal's structure and ground state.", "The gap of a halide in r²SCAN+rVV10 is typically 25 to 35% too narrow, by our tests."], "caution": "Some of these results are doubtful; see the notes after them.", "values": {"filled_shells": {"Rb 4p": {"electrons_per_atom": 6.0, "centre_eV": -8.18, "lower_mark_eV": -8.3, "upper_mark_eV": -8.1}, "K 3p": {"electrons_per_atom": 6.0, "centre_eV": -10.79, "lower_mark_eV": -10.9, "upper_mark_eV": -10.7}, "Cl 3p": {"electrons_per_atom": 5.8, "centre_eV": -0.38, "lower_mark_eV": -0.8, "upper_mark_eV": -0.2}}, "shares_within_0.3_eV_of_the_valence_band_top_percent": {"Cl 3p": 98, "the rest": 2}, "shares_within_0.3_eV_of_the_conduction_band_bottom_percent": {"Cl 3p": 2, "the rest": 98}, "shares_of_the_highest_filled_state_percent": {"Cl 3p": 99, "the rest": 1}, "shares_of_the_lowest_empty_state_percent": {"the rest": 100}}, "structure": {"cell": {"a": 4.511, "c": 22.194}, "sites": [["Rb", "3a", 0, 0, 0], ["K", "3b", 0, 0, 0.5], ["Cl", "6c", 0, 0, 0.2454]], "relaxed_in": "r²SCAN+rVV10", "starting_structure": "a calculated one from the Materials Project"}, "ground_state": {"method": "r²SCAN+rVV10", "program": "our DFT code", "energy_above_hull_meV_per_atom": 5, "magnetic_order": "none"}, "notes_on_the_results": {"notes": ["The highest energy at which Rb 4p holds most of the states is −8.05 eV, and the next band begins 7.05 eV above that. The highest energy at which K 3p holds most of the states is −10.65 eV, and the next band begins 2.35 eV above that.", "The rest of the states lies in shells that aren't named, such as most elements' outer s, or in no orbital, as between the atoms. At the conduction-band bottom it is so large that the named shells are a poor description. Most metals' empty p shells aren't projected on, so their neighbours' counts and shares take in part of that weight.", "The remaining notes are on the crystal's structure and ground state.", "Learned potentials relaxed some other structures of this formula and put them higher, and DFT didn't calculate them, so one may still be lower."]}, "run_times": {"this_property": ["Our DFT code, r²SCAN+rVV10 single point with density of states (4 atoms, 7×7×7 k-mesh, 15×15×15 k-mesh for the density of states): 5 s on 16 vCPUs (AMD EPYC)."]}}